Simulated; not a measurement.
{"formula": "Tl3PmDy2Se6", "space_group": "C2/m", "property": "band gap", "method": {"name": "HSE06, without phonons or spin–orbit coupling, but for the values that name the coupling", "program": "our DFT code", "known_error": "In our tests on six semiconductors with 4f electrons in the core, HSE06's gap was narrower than the measured one, mostly an edge of absorption, by 0.35 eV on average and by up to 0.6."}, "notes": ["Real 4f levels can lie within the gap, and absorb light below it.", "Coordinates of k are in the reciprocal axes of the conventional cell.", "The remaining notes are on the crystal's structure and ground state.", "Pm and Dy are calculated as trivalent, with their 4f electrons held in the core, so those moments and levels are left out. Their PAW files are pslibrary's, regenerated with an added f projector that was set by agreement with VASP.", "The ground state's values with spin–orbit coupling are our DFT code's without it, plus the changes that VASP finds in r²SCAN, since our DFT code can't add it with our PAW files that hold 4f electrons in the core."], "structure": {"cell": {"a": 7.219, "b": 12.5, "c": 8.053, "beta": 107.38}, "sites": [["Tl", "2a", 0, 0, 0], ["Tl", "4g", 0, 0.3352, 0], ["Pm", "2d", 0, 0.5, 0.5], ["Dy", "4h", 0, 0.1669, 0.5], ["Se", "4i", 0.2282, 0, 0.7065], ["Se", "8j", 0.2397, 0.3298, 0.7084]], "relaxed_in": "r²SCAN+rVV10", "starting_structure": "a calculated one from the Alexandria database"}, "values": {"band_gap_eV": 1.7, "gap_type": "indirect", "valence_top_at": "zone-boundary point k = (0, 0, 0.5)", "conduction_bottom_at": "zone-boundary point k = (0.5, 0.5, −0.5)", "least_direct_gap_eV": 2.18, "least_direct_gap_at": "zone-boundary point k = (0, 0, 0.5)", "band_gap_with_spin_orbit_eV": 1.66, "least_direct_gap_with_spin_orbit_eV": 1.99}, "ground_state": {"method": "r²SCAN+rVV10", "program": "our DFT code", "energy_above_hull_meV_per_atom": 2, "band_gap_eV": 1.39, "band_gap_with_spin_orbit_eV": 1.35, "magnetic_order_without_4f_moments": "none"}, "notes_on_the_results": {"notes": ["The gap with spin–orbit coupling is HSE06's, less the 0.04 eV that the coupling takes from the gap in VASP's r²SCAN on this structure. That is only an estimate. The least direct gap with it is estimated in the same way. The coupling can't be added in our DFT code, since our PAW files with 4f electrons in the core are only scalar-relativistic."]}, "run_times": {"this_property": ["Our DFT code, HSE06 single point with band energies (12 atoms, 45 k-points, bands at 6 k-points): 7.8 min on 16 vCPUs (Intel Xeon)."]}}